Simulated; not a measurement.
{"formula": "Cr2CoNi3", "space_group": "P2/c", "property": "relaxed structure and formation energy", "method": {"name": "r²SCAN", "program": "dft", "known_error": "On magnetic metals in our tests, it missed measured formation enthalpies by 0.08 eV per atom and volumes by 2% on average. Its competing phases and elements may have used any of our builds. Put on one zero, their energies agreed within 0.13 meV per atom in nine of ten, but about one magnetic run in fifty ended in another state."}, "notes": ["A learned potential took the relaxation's first steps, and DFT finished it. No distortion of lower symmetry was looked for, except any that an order of spins or orbitals brings, so the crystal may be unstable against one.", "The hull is built from a list of measured and predicted phases of these elements, in the same method. Most of those were relaxed by a learned potential and then loosely by DFT, which in a few left the potential's cell as it was.", "In our tests the cohesive energies of 22 transition metals missed by 0.4 eV per atom on average, and a compound carries its elements' errors in proportion.", "The states at the Fermi level are averaged over about 0.1 eV.", "A label such as Cr1 counts that element's sites, in the structure's order.", "The formation energy is relative to antiferromagnetic bcc Cr, ferromagnetic fcc Co (lower in r²SCAN than its usual form) and ferromagnetic fcc Ni.", "Our list of phases has no other structure of this formula, so none was compared.", "r²SCAN puts the magnetic metals Cr, Fe and Co too low in energy beside many of their compounds, so one that has been made can seem unstable, most of all where that element is among its competing phases. In our tests, the formation energies of CoSb, Co₂P, Zr₂Co, HfCo₂, FeGe, FeSi and Cr₃Si lay about 0.1 to 0.2 eV per atom above measured ones, but those of Pt's alloys with Cr or Fe (CrPt₃, FePt, FePt₃ and Fe₃Pt) lay about as far below.", "r²SCAN can give a metal moments that are too large, or that the real one lacks, and can choose the wrong order.", "r²SCAN's large moments on Cr made several metals' volumes over 5% too large in our tests."], "structure": {"cell": {"a": 4.362, "b": 7.546, "c": 4.397, "beta": 110.03}, "sites": [["Cr", "2e", 0, 0.0912, 0.25], ["Cr", "2f", 0.5, 0.5921, 0.25], ["Co", "2e", 0, 0.746, 0.25], ["Ni", "2e", 0, 0.4185, 0.25], ["Ni", "2f", 0.5, 0.2491, 0.25], ["Ni", "2f", 0.5, 0.9203, 0.25]], "relaxed_in": "r²SCAN", "before_relaxation": {"source": "a calculated one from the Alexandria database", "space_group": "P2/c", "cell": {"a": 4.284, "b": 7.521, "c": 4.274, "beta": 108.09}, "sites": [["Cr", "2e", 0, 0.0905, 0.25], ["Cr", "2f", 0.5, 0.5919, 0.25], ["Co", "2e", 0, 0.756, 0.25], ["Ni", "2e", 0, 0.4214, 0.25], ["Ni", "2f", 0.5, 0.252, 0.25], ["Ni", "2f", 0.5, 0.9213, 0.25]]}}, "values": {"formation_energy_eV_per_atom": 0.099, "energy_above_hull_meV_per_atom": 107, "cohesive_energy_eV_per_atom": 4.18, "band_gap_eV": 0.0, "states_at_fermi_level_per_eV_per_atom": 0.98, "unenhanced_sommerfeld_coefficient_mJ_per_K2_per_mol_of_atoms": 2.31, "density_g_per_cm3": 8.28, "volume_Å3_per_atom": 11.33, "magnetic_order": "antiferromagnetic", "kind_of_order_is_decided_in_this_method": true, "net_moment_μB_per_formula_unit": 0.0, "dimensions_of_bonding": 3, "is_polar": false, "nearest_neighbours_Å": {"Cr–Co": 2.47, "Cr–Ni": 2.47, "Ni–Ni": 2.48}, "neighbours": {"Cr1": "7 Ni at 2.47 to 2.53 Å, 3 Co (2 at 2.52 and 1 at 2.60 Å) and 2 Cr at 2.59 Å [cuboctahedron]", "Cr2": "2 Co at 2.47 Å, 8 Ni at 2.48 to 2.59 Å and 2 Cr at 2.60 Å [cuboctahedron]", "Co": "5 Cr (2 at 2.47, 2 at 2.52 and 1 at 2.60 Å) and 7 Ni at 2.47 to 2.55 Å [cuboctahedron]", "Ni1": "5 Cr (1 at 2.47, 2 at 2.51 and 2 at 2.54 Å), 3 Co (1 at 2.47 and 2 at 2.52 Å) and 4 Ni (2 at 2.52 and 2 at 2.53 Å) [cuboctahedron]", "Ni2": "5 Ni (1 at 2.48, 2 at 2.53 and 2 at 2.54 Å), 5 Cr (2 at 2.49, 2 at 2.50 and 1 at 2.59 Å) and 2 Co at 2.51 Å [cuboctahedron]", "Ni3": "5 Cr (1 at 2.48, 2 at 2.51 and 2 at 2.53 Å), 5 Ni (1 at 2.48, 2 at 2.51 and 2 at 2.54 Å) and 2 Co at 2.55 Å [cuboctahedron]"}, "lowest_mixture_of_other_formulas": [{"formula": "CoNi8", "space_group": "I4/mmm", "share_of_atoms": 0.429, "formation_energy_eV_per_atom": -0.007, "structure_is_from": "Alexandria"}, {"formula": "Cr", "share_of_atoms": 0.333}, {"formula": "CoNi", "space_group": "Pmma", "share_of_atoms": 0.238, "formation_energy_eV_per_atom": -0.024, "structure_is_from": "our own calculations"}], "energy_above_that_mixture_meV_per_atom": 107}, "run_times": {"relaxation_and_ground_state": ["The learned potential PET-OMat, first guess at the structure, which DFT may not use (12 atoms): 8 s on 4 vCPUs (AMD EPYC).", "r²SCAN single point, with its SCF unconverged (12 atoms, 90 k-points, spin-polarised): 4.6 min on 4 vCPUs (Intel Xeon).", "r²SCAN single point (12 atoms, 90 k-points, spin-polarised): 1.9 min on 16 vCPUs (Intel Xeon).", "r²SCAN relaxation, 3 runs (12 atoms, spin-polarised): from 45 s (288 k-points, 7 steps) to 91 s (280 k-points, 8 steps) on 16 vCPUs (Intel Xeon), summing to 3.3 min.", "r²SCAN single point (12 atoms, 360 k-points, light settings): 24 s on 4 vCPUs (Intel Xeon).", "r²SCAN single point, 54 runs (spin-polarised): from 10 s (12 atoms, 336 k-points, light settings) to 6.4 min (24 atoms, 192 k-points, light settings) on 16 vCPUs, summing to 69 min.", "r²SCAN single point with band energies, 2 runs (12 atoms, 660 k-points, bands at 236 k-points, spin-polarised): 2.3 to 2.6 min each on 16 vCPUs (Intel Xeon).", "Together these used 22 vCPU-hours."]}}